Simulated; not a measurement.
{"material": "amorphous La₀.₅Si₀.₅O₁.₀₇N₀.₄₆ on GaN", "family": "amorphous insulators on GaN and silicon carbide", "design": {"channel": "GaN", "host": "La", "guest": "Si", "share": 0.5, "nitrogen": 0.3}, "what": "one periodic stack of amorphous La₀.₅Si₀.₅O₁.₀₇N₀.₄₆ and GaN(0001), with two interfaces", "formula": "Ga120La22H18N142O53Si22", "method": "Quenched from the melt with the learned potential PET-MAD, and partly relaxed in r²SCAN with the channel's inner planes held. The barriers use this stack's line-up, HSE06 edges for the channel, and dielectric-dependent PBE0 edges for the vibrating glass. The channel is two mirrored halves, whose backs are capped with hydrogen and face each other across a gap.", "check_against_measurements": {"summary": "Barriers for holes were compared with 18 photoemission values from three groups, mostly of simple oxides on GaN. A change of insulator within one group's values was 0.63 eV off, against 1.03 eV for predicting no change, but among the metal oxides alone it was hardly better than predicting no change. Barriers for electrons failed the same check (1.6 eV off, no better than no change), and oxynitrides, the interface's own dipole and the other properties are unchecked.", "properties": {"barrier for holes": {"bar": "missed, with an error in a change of 0.63 eV, where 0.5 was allowed and predicting no change gives 1.03", "least_change_taken_as_resolved": "0.65 eV"}}, "failed": {"barrier for electrons": "an error in a change of 1.63 eV, against a bar of 0.50 and 1.60 for predicting no change"}}, "known_limit": "Against 12 measured cases on GaN and SiC, ten of this method's conduction edges were within about 0.8 eV, as often high as low. MgO's was about 3 eV too low, and that of an oxide of Al and Ti 1.5 eV too high. So a change in the barrier for electrons between insulators was no better than predicting none.", "caveats": ["By our own rule, a cell is partly crystallised if its cations' strongest Bragg peak is over half a perfect crystal's. Glassy ones have 0.15 to 0.4 of it, and some lie between.", "The hybrid's gaps of these glasses can miss those of real films by about 2 eV either way. Silica's is 9.9 eV against a measured 8.9 (Afanas'ev and Stesmans, 2000), and MgO's barriers on GaN are 2.3 eV for holes and 0.1 for electrons, against a measured 1.2 and 2.8 (Supardan and colleagues, 2019)."], "against_photoemission": "This very pair wasn't compared. In the check's La₂O₃ on GaN, the barrier for holes is 0.97 eV below one group's measured value. In the check's SiO₂ on GaN, the barrier for holes is within 0.1 eV of the median of 2 series of measurements (whose values span 1.2 eV). Nitrogen moves the valence edge, and this design may miss by another amount.", "quench_ps": 13.8, "partly_crystallised": false, "strongest_bragg_peak_of_the_cations": 0.172, "barriers_ev": {"electrons": 2.578, "holes": -0.763}, "r2scan_gap_at_one_k_point_ev": 0.567, "largest_force_left_ev_angstrom": 1.038, "structure_from_learned_potential": {"lattice_angstrom": [[9.567, 5.524, 0.0], [-9.567, 5.524, 0.0], [0.0, 0.0, 46.809]], "sites_fractional": [["Ga", 0.002, 0.5011, 0.6016], ["Ga", 0.1696, 0.8364, 0.5928], ["Ga", 0.997, 0.9988, 0.6029], ["Ga", 0.1708, 0.3352, 0.5942], ["Ga", 0.3422, 0.6736, 0.6021], ["Ga", 0.3462, 0.1757, 0.5992], ["Ga", 0.5067, 0.5066, 0.5938], ["Ga", 0.667, 0.8369, 0.5981], ["Ga", 0.5023, 0.9993, 0.5975], ["Ga", 0.6745, 0.3331, 0.598], ["Ga", 0.8248, 0.6605, 0.605], ["Ga", 0.8347, 0.1668, 0.5994], ["N", 0.1703, 0.6673, 0.588], ["N", 0.3336, 0.0056, 0.5848], ["N", 0.1702, 0.1658, 0.588], ["N", 0.3338, 0.5043, 0.5854], ["N", 0.4997, 0.8305, 0.5836], ["N", 0.5087, 0.3363, 0.5841], ["N", 0.6768, 0.675, 0.5852], ["N", 0.8382, 0.003, 0.586], ["N", 0.67, 0.1659, 0.5842], ["N", 0.8395, 0.5068, 0.587], ["N", 0.9964, 0.8297, 0.589], ["N", 0.0045, 0.3376, 0.586], ["Ga", 0.1673, 0.6646, 0.544], ["Ga", 0.3351, 0.0021, 0.5427], ["Ga", 0.1667, 0.1648, 0.544], ["Ga", 0.3336, 0.502, 0.543], ["Ga", 0.4999, 0.8326, 0.5431], ["Ga", 0.5015, 0.3328, 0.5428], ["Ga", 0.6701, 0.6694, 0.5435], ["Ga", 0.8338, 0.0007, 0.5442], ["Ga", 0.6673, 0.1665, 0.5432], ["Ga", 0.8342, 0.502, 0.5447], ["Ga", 0.9966, 0.8321, 0.5445], ["Ga", 0.9989, 0.3337, 0.5435], ["N", 0.0, 0.5, 0.5302], ["N", 0.1667, 0.8333, 0.5302], ["N", 0.0, 0.0, 0.5302], ["N", 0.1667, 0.3333, 0.5302], ["N", 0.3333, 0.6667, 0.5302], ["N", 0.3333, 0.1667, 0.5302], ["N", 0.5, 0.5, 0.5302], ["N", 0.6667, 0.8333, 0.5302], ["N", 0.5, 0.0, 0.5302], ["N", 0.6667, 0.3333, 0.5302], ["N", 0.8333, 0.6667, 0.5302], ["N", 0.8333, 0.1667, 0.5302], ["Ga", 0.0, 0.5, 0.4884], ["Ga", 0.1667, 0.8333, 0.4884], ["Ga", 0.0, 0.0, 0.4884], ["Ga", 0.1667, 0.3333, 0.4884], ["Ga", 0.3333, 0.6667, 0.4884], ["Ga", 0.3333, 0.1667, 0.4884], ["Ga", 0.5, 0.5, 0.4884], ["Ga", 0.6667, 0.8333, 0.4884], ["Ga", 0.5, 0.0, 0.4884], ["Ga", 0.6667, 0.3333, 0.4884], ["Ga", 0.8333, 0.6667, 0.4884], ["Ga", 0.8333, 0.1667, 0.4884], ["N", 0.1667, 0.6667, 0.4748], ["N", 0.3333, 1.0, 0.4748], ["N", 0.1667, 0.1667, 0.4748], ["N", 0.3333, 0.5, 0.4748], ["N", 0.5, 0.8333, 0.4748], ["N", 0.5, 0.3333, 0.4748], ["N", 0.6667, 0.6667, 0.4748], ["N", 0.8333, 1.0, 0.4748], ["N", 0.6667, 0.1667, 0.4748], ["N", 0.8333, 0.5, 0.4748], ["N", 0.0, 0.8333, 0.4748], ["N", 1.0, 0.3333, 0.4748], ["Ga", 0.1667, 0.6667, 0.4329], ["Ga", 0.3333, 1.0, 0.4329], ["Ga", 0.1667, 0.1667, 0.4329], ["Ga", 0.3333, 0.5, 0.4329], ["Ga", 0.5, 0.8333, 0.4329], ["Ga", 0.5, 0.3333, 0.4329], ["Ga", 0.6667, 0.6667, 0.4329], ["Ga", 0.8333, 1.0, 0.4329], ["Ga", 0.6667, 0.1667, 0.4329], ["Ga", 0.8333, 0.5, 0.4329], ["Ga", 0.0, 0.8333, 0.4329], ["Ga", 1.0, 0.3333, 0.4329], ["N", 0.0, 0.5, 0.4193], ["N", 0.1667, 0.8333, 0.4193], ["N", 0.0, 0.0, 0.4193], ["N", 0.1667, 0.3333, 0.4193], ["N", 0.3333, 0.6667, 0.4193], ["N", 0.3333, 0.1667, 0.4193], ["N", 0.5, 0.5, 0.4193], ["N", 0.6667, 0.8333, 0.4193], ["N", 0.5, 0.0, 0.4193], ["N", 0.6667, 0.3333, 0.4193], ["N", 0.8333, 0.6667, 0.4193], ["N", 0.8333, 0.1667, 0.4193], ["Ga", 0.0, 0.5, 0.3775], ["Ga", 0.1667, 0.8333, 0.3775], ["Ga", 0.0, 0.0, 0.3775], ["Ga", 0.1667, 0.3333, 0.3775], ["Ga", 0.3333, 0.6667, 0.3775], ["Ga", 0.3333, 0.1667, 0.3775], ["Ga", 0.5, 0.5, 0.3775], ["Ga", 0.6667, 0.8333, 0.3775], ["Ga", 0.5, 0.0, 0.3775], ["Ga", 0.6667, 0.3333, 0.3775], ["Ga", 0.8333, 0.6667, 0.3775], ["Ga", 0.8333, 0.1667, 0.3775], ["N", 0.1667, 0.6667, 0.3638], ["N", 0.3333, 1.0, 0.3638], ["N", 0.1667, 0.1667, 0.3638], ["N", 0.3333, 0.5, 0.3638], ["N", 0.5, 0.8333, 0.3638], ["N", 0.5, 0.3333, 0.3638], ["N", 0.6667, 0.6667, 0.3638], ["N", 0.8333, 1.0, 0.3638], ["N", 0.6667, 0.1667, 0.3638], ["N", 0.8333, 0.5, 0.3638], ["N", 0.0, 0.8333, 0.3638], ["N", 1.0, 0.3333, 0.3638], ["H", 0.3333, 1.0, 0.342], ["H", 0.1667, 0.1667, 0.342], ["H", 0.3333, 0.5, 0.342], ["H", 0.5, 0.8333, 0.342], ["H", 0.6667, 0.6667, 0.342], ["H", 0.6667, 0.1667, 0.342], ["H", 0.8333, 0.5, 0.342], ["H", 0.0, 0.8333, 0.342], ["H", 1.0, 0.3333, 0.342], ["Ga", 0.999, 0.4883, 0.9981], ["Ga", 0.172, 0.8297, 0.0004], ["Ga", 0.002, 0.9927, 0.9996], ["Ga", 0.1663, 0.3253, 0.0017], ["Ga", 0.3322, 0.6616, 0.0026], ["Ga", 0.33, 0.1599, 0.0019], ["Ga", 0.4933, 0.4964, 0.9977], ["Ga", 0.6645, 0.8294, 0.9945], ["Ga", 0.5008, 0.9945, 0.002], ["Ga", 0.6648, 0.3292, 0.0077], ["Ga", 0.8314, 0.6638, 0.0063], ["Ga", 0.8354, 0.1569, 0.9974], ["N", 0.1611, 0.6584, 0.0134], ["N", 0.3346, 0.9957, 0.0155], ["N", 0.1644, 0.1574, 0.0148], ["N", 0.3335, 0.4954, 0.0155], ["N", 0.5022, 0.8293, 0.0137], ["N", 0.4985, 0.3324, 0.013], ["N", 0.6628, 0.6621, 0.0117], ["N", 0.8329, 0.9917, 0.0121], ["N", 0.6714, 0.1642, 0.0127], ["N", 0.8333, 0.4966, 0.0135], ["N", 0.002, 0.826, 0.0138], ["N", 0.9953, 0.3232, 0.0135], ["Ga", 0.1659, 0.6656, 0.0554], ["Ga", 0.3333, 0.9992, 0.0564], ["Ga", 0.1658, 0.1656, 0.0561], ["Ga", 0.3332, 0.4993, 0.0562], ["Ga", 0.5009, 0.8323, 0.0554], ["Ga", 0.4977, 0.334, 0.0562], ["Ga", 0.6639, 0.6668, 0.0552], ["Ga", 0.833, 0.9986, 0.0544], ["Ga", 0.668, 0.1643, 0.0562], ["Ga", 0.8357, 0.5005, 0.0569], ["Ga", 0.0022, 0.8346, 0.0563], ["Ga", 0.9992, 0.3316, 0.0552], ["N", 0.0, 0.5, 0.0692], ["N", 0.1667, 0.8333, 0.0692], ["N", 0.0, 0.0, 0.0692], ["N", 0.1667, 0.3333, 0.0692], ["N", 0.3333, 0.6667, 0.0692], ["N", 0.3333, 0.1667, 0.0692], ["N", 0.5, 0.5, 0.0692], ["N", 0.6667, 0.8333, 0.0692], ["N", 0.5, 0.0, 0.0692], ["N", 0.6667, 0.3333, 0.0692], ["N", 0.8333, 0.6667, 0.0692], ["N", 0.8333, 0.1667, 0.0692], ["Ga", 0.0, 0.5, 0.111], ["Ga", 0.1667, 0.8333, 0.111], ["Ga", 0.0, 0.0, 0.111], ["Ga", 0.1667, 0.3333, 0.111], ["Ga", 0.3333, 0.6667, 0.111], ["Ga", 0.3333, 0.1667, 0.111], ["Ga", 0.5, 0.5, 0.111], ["Ga", 0.6667, 0.8333, 0.111], ["Ga", 0.5, 0.0, 0.111], ["Ga", 0.6667, 0.3333, 0.111], ["Ga", 0.8333, 0.6667, 0.111], ["Ga", 0.8333, 0.1667, 0.111], ["N", 0.1667, 0.6667, 0.1246], ["N", 0.3333, 1.0, 0.1246], ["N", 0.1667, 0.1667, 0.1246], ["N", 0.3333, 0.5, 0.1246], ["N", 0.5, 0.8333, 0.1246], ["N", 0.5, 0.3333, 0.1246], ["N", 0.6667, 0.6667, 0.1246], ["N", 0.8333, 1.0, 0.1246], ["N", 0.6667, 0.1667, 0.1246], ["N", 0.8333, 0.5, 0.1246], ["N", 0.0, 0.8333, 0.1246], ["N", 1.0, 0.3333, 0.1246], ["Ga", 0.1667, 0.6667, 0.1665], ["Ga", 0.3333, 1.0, 0.1665], ["Ga", 0.1667, 0.1667, 0.1665], ["Ga", 0.3333, 0.5, 0.1665], ["Ga", 0.5, 0.8333, 0.1665], ["Ga", 0.5, 0.3333, 0.1665], ["Ga", 0.6667, 0.6667, 0.1665], ["Ga", 0.8333, 1.0, 0.1665], ["Ga", 0.6667, 0.1667, 0.1665], ["Ga", 0.8333, 0.5, 0.1665], ["Ga", 0.0, 0.8333, 0.1665], ["Ga", 1.0, 0.3333, 0.1665], ["N", 0.0, 0.5, 0.1801], ["N", 0.1667, 0.8333, 0.1801], ["N", 0.0, 0.0, 0.1801], ["N", 0.1667, 0.3333, 0.1801], ["N", 0.3333, 0.6667, 0.1801], ["N", 0.3333, 0.1667, 0.1801], ["N", 0.5, 0.5, 0.1801], ["N", 0.6667, 0.8333, 0.1801], ["N", 0.5, 0.0, 0.1801], ["N", 0.6667, 0.3333, 0.1801], ["N", 0.8333, 0.6667, 0.1801], ["N", 0.8333, 0.1667, 0.1801], ["Ga", 0.0, 0.5, 0.2219], ["Ga", 0.1667, 0.8333, 0.2219], ["Ga", 0.0, 0.0, 0.2219], ["Ga", 0.1667, 0.3333, 0.2219], ["Ga", 0.3333, 0.6667, 0.2219], ["Ga", 0.3333, 0.1667, 0.2219], ["Ga", 0.5, 0.5, 0.2219], ["Ga", 0.6667, 0.8333, 0.2219], ["Ga", 0.5, 0.0, 0.2219], ["Ga", 0.6667, 0.3333, 0.2219], ["Ga", 0.8333, 0.6667, 0.2219], ["Ga", 0.8333, 0.1667, 0.2219], ["N", 0.1667, 0.6667, 0.2356], ["N", 0.3333, 1.0, 0.2356], ["N", 0.1667, 0.1667, 0.2356], ["N", 0.3333, 0.5, 0.2356], ["N", 0.5, 0.8333, 0.2356], ["N", 0.5, 0.3333, 0.2356], ["N", 0.6667, 0.6667, 0.2356], ["N", 0.8333, 1.0, 0.2356], ["N", 0.6667, 0.1667, 0.2356], ["N", 0.8333, 0.5, 0.2356], ["N", 0.0, 0.8333, 0.2356], ["N", 1.0, 0.3333, 0.2356], ["H", 0.3333, 1.0, 0.2574], ["H", 0.1667, 0.1667, 0.2574], ["H", 0.3333, 0.5, 0.2574], ["H", 0.5, 0.8333, 0.2574], ["H", 0.6667, 0.6667, 0.2574], ["H", 0.6667, 0.1667, 0.2574], ["H", 0.8333, 0.5, 0.2574], ["H", 0.0, 0.8333, 0.2574], ["H", 1.0, 0.3333, 0.2574], ["N", 0.8084, 0.2975, 0.6871], ["O", 0.0923, 0.574, 0.7111], ["O", 0.926, 0.3755, 0.9021], ["O", 0.7441, 0.1094, 0.8122], ["O", 0.9854, 0.8309, 0.7574], ["O", 0.0069, 0.1681, 0.8167], ["O", 0.6435, 0.483, 0.7834], ["O", 0.8211, 0.1241, 0.9562], ["O", 0.8759, 0.7238, 0.9318], ["Si", 0.2582, 0.9229, 0.8952], ["La", 0.03, 0.2668, 0.9263], ["O", 0.5598, 0.9064, 0.682], ["Si", 0.6933, 0.6119, 0.8059], ["O", 0.2775, 0.9884, 0.863], ["N", 0.0821, 0.1156, 0.7481], ["La", 0.0193, 0.6242, 0.926], ["O", 0.5495, 0.4216, 0.6767], ["La", 0.4573, 0.7438, 0.8133], ["Si", 0.4333, 0.3816, 0.6508], ["O", 0.9914, 0.4804, 0.6422], ["N", 0.4771, 0.9743, 0.6355], ["O", 0.6113, 0.2424, 0.7698], ["La", 0.3655, 0.2845, 0.9175], ["Si", 0.9605, 0.0301, 0.8802], ["La", 0.0515, 0.7605, 0.8467], ["O", 0.458, 0.4933, 0.9584], ["N", 0.333, 0.8407, 0.7345], ["N", 0.981, 0.53, 0.7665], ["O", 0.9829, 0.9241, 0.8602], ["Si", 0.7573, 0.9725, 0.9356], ["O", 0.2786, 0.2782, 0.7085], ["La", 0.6, 0.0249, 0.7585], ["N", 0.4113, 0.3282, 0.7574], ["Si", 0.9803, 0.1746, 0.7307], ["Si", 0.0662, 0.9578, 0.7355], ["O", 0.6926, 0.262, 0.8721], ["O", 0.6608, 0.6938, 0.6887], ["N", 0.6628, 0.9972, 0.9091], ["La", 0.2327, 0.1626, 0.8372], ["N", 0.1835, 0.3314, 0.9627], ["O", 0.8165, 0.0591, 0.7366], ["N", 0.2502, 0.6005, 0.7628], ["La", 0.79, 0.9462, 0.6796], ["O", 0.3965, 0.2223, 0.6389], ["O", 0.029, 0.9696, 0.962], ["Si", 0.346, 0.9808, 0.7181], ["O", 0.2966, 0.4133, 0.8241], ["O", 0.4946, 0.0097, 0.9627], ["N", 0.8341, 0.0501, 0.8625], ["La", 0.9205, 0.9283, 0.7961], ["O", 0.2732, 0.3501, 0.6538], ["La", 0.5362, 0.1073, 0.8343], ["O", 0.6539, 0.7768, 0.8856], ["O", 0.0041, 0.1634, 0.6955], ["Si", 0.368, 0.7087, 0.738], ["O", 0.1105, 0.9121, 0.911], ["Si", 0.3074, 0.489, 0.9506], ["Si", 0.5147, 0.3077, 0.7824], ["La", 0.555, 0.5805, 0.7363], ["O", 0.7131, 0.3274, 0.6362], ["N", 0.942, 0.3429, 0.8445], ["O", 0.5262, 0.7743, 0.7516], ["O", 0.1918, 0.6495, 0.824], ["Si", 0.2714, 0.2078, 0.7398], ["O", 0.5898, 0.5625, 0.8338], ["La", 0.0951, 0.4195, 0.7998], ["O", 0.854, 0.6909, 0.8157], ["O", 0.1226, 0.9368, 0.809], ["N", 0.2771, 0.4948, 0.9152], ["N", 0.9038, 0.9838, 0.9161], ["La", 0.0131, 0.6912, 0.683], ["O", 0.9633, 0.4581, 0.9603], ["La", 0.1725, 0.7874, 0.7777], ["O", 0.3691, 0.6016, 0.7132], ["Si", 0.8571, 0.3873, 0.8704], ["O", 0.3653, 0.6932, 0.6417], ["O", 0.4353, 0.9212, 0.7968], ["O", 0.2169, 0.8522, 0.9612], ["Si", 0.4272, 0.48, 0.8473], ["O", 0.5103, 0.105, 0.7193], ["La", 0.6581, 0.2081, 0.9224], ["O", 0.8596, 0.1973, 0.6381], ["La", 0.4497, 0.7719, 0.9213], ["O", 0.6037, 0.3821, 0.921], ["La", 0.1699, 0.4223, 0.6891], ["N", 0.6558, 0.8324, 0.9552], ["O", 0.9891, 0.9885, 0.6418], ["La", 0.6846, 0.5748, 0.8897], ["N", 0.3895, 0.0405, 0.9161], ["Si", 0.7027, 0.5809, 0.6766], ["O", 0.6455, 0.8501, 0.6367], ["O", 0.6703, 0.7302, 0.7898], ["La", 0.5531, 0.1446, 0.6702], ["La", 0.1884, 0.5355, 0.871], ["O", 0.5489, 0.9067, 0.8544], ["O", 0.8081, 0.6399, 0.6468], ["La", 0.791, 0.388, 0.7324], ["Si", 0.8757, 0.1677, 0.8346], ["O", 0.3453, 0.1403, 0.9633], ["O", 0.5214, 0.5163, 0.6318], ["N", 0.0423, 0.3435, 0.7387], ["N", 0.2473, 0.0359, 0.7367], ["Si", 0.9779, 0.893, 0.9315], ["N", 0.4276, 0.3764, 0.8728], ["O", 0.1077, 0.1789, 0.8844], ["N", 0.441, 0.2322, 0.8134], ["O", 0.289, 0.9646, 0.6851], ["N", 0.2256, 0.7536, 0.8944], ["Si", 0.3504, 0.0039, 0.9511], ["Si", 0.673, 0.9282, 0.8762], ["Si", 0.0917, 0.5148, 0.7443], ["O", 0.4115, 0.6153, 0.8572], ["O", 0.006, 0.9046, 0.7031], ["O", 0.3225, 0.6366, 0.9635], ["Si", 0.5017, 0.8487, 0.6498], ["La", 0.1735, 0.0991, 0.6731], ["N", 0.8013, 0.5686, 0.7031], ["Si", 0.8491, 0.329, 0.6529], ["N", 0.889, 0.5552, 0.8742]]}, "structure_after_r2scan": {"lattice_angstrom": [[9.567, 5.524, 0.0], [-9.567, 5.524, 0.0], [0.0, 0.0, 46.809]], "sites_fractional": [["Ga", 0.9982, 0.4986, 0.6023], ["Ga", 0.18, 0.8415, 0.5968], ["Ga", 0.9941, 0.9978, 0.6021], ["Ga", 0.1767, 0.3383, 0.6015], ["Ga", 0.3382, 0.6698, 0.6014], ["Ga", 0.3403, 0.176, 0.5983], ["Ga", 0.5056, 0.5096, 0.593], ["Ga", 0.6622, 0.8382, 0.5984], ["Ga", 0.4962, 0.998, 0.5973], ["Ga", 0.6702, 0.3339, 0.5973], ["Ga", 0.8242, 0.6624, 0.6047], ["Ga", 0.8331, 0.167, 0.5998], ["N", 0.1668, 0.6663, 0.5882], ["N", 0.3329, 0.0104, 0.5834], ["N", 0.1663, 0.1674, 0.5877], ["N", 0.3311, 0.5029, 0.5848], ["N", 0.4955, 0.8302, 0.5832], ["N", 0.5056, 0.3381, 0.5839], ["N", 0.6764, 0.6782, 0.5851], ["N", 0.8341, 0.0024, 0.5858], ["N", 0.6668, 0.165, 0.5845], ["N", 0.8375, 0.5063, 0.5868], ["N", 0.0007, 0.8301, 0.5896], ["N", 0.007, 0.3369, 0.5877], ["Ga", 0.1668, 0.6654, 0.5448], ["Ga", 0.3338, 0.0018, 0.5426], ["Ga", 0.1661, 0.1667, 0.5449], ["Ga", 0.3312, 0.5005, 0.5436], ["Ga", 0.4993, 0.8322, 0.5431], ["Ga", 0.5009, 0.3327, 0.5428], ["Ga", 0.6704, 0.6702, 0.5437], ["Ga", 0.8334, 0.0006, 0.5444], ["Ga", 0.6669, 0.166, 0.5436], ["Ga", 0.8348, 0.5023, 0.5448], ["Ga", 0.9987, 0.8323, 0.5455], ["Ga", 0.0014, 0.3339, 0.5451], ["N", 0.0, 0.5, 0.5302], ["N", 0.1667, 0.8333, 0.5302], ["N", 0.0, 0.0, 0.5302], ["N", 0.1667, 0.3333, 0.5302], ["N", 0.3333, 0.6667, 0.5302], ["N", 0.3333, 0.1667, 0.5302], ["N", 0.5, 0.5, 0.5302], ["N", 0.6667, 0.8333, 0.5302], ["N", 0.5, 0.0, 0.5302], ["N", 0.6667, 0.3333, 0.5302], ["N", 0.8333, 0.6667, 0.5302], ["N", 0.8333, 0.1667, 0.5302], ["Ga", 0.0, 0.5, 0.4884], ["Ga", 0.1667, 0.8333, 0.4884], ["Ga", 0.0, 0.0, 0.4884], ["Ga", 0.1667, 0.3333, 0.4884], ["Ga", 0.3333, 0.6667, 0.4884], ["Ga", 0.3333, 0.1667, 0.4884], ["Ga", 0.5, 0.5, 0.4884], ["Ga", 0.6667, 0.8333, 0.4884], ["Ga", 0.5, 0.0, 0.4884], ["Ga", 0.6667, 0.3333, 0.4884], ["Ga", 0.8333, 0.6667, 0.4884], ["Ga", 0.8333, 0.1667, 0.4884], ["N", 0.1667, 0.6667, 0.4748], ["N", 0.3333, 1.0, 0.4748], ["N", 0.1667, 0.1667, 0.4748], ["N", 0.3333, 0.5, 0.4748], ["N", 0.5, 0.8333, 0.4748], ["N", 0.5, 0.3333, 0.4748], ["N", 0.6667, 0.6667, 0.4748], ["N", 0.8333, 1.0, 0.4748], ["N", 0.6667, 0.1667, 0.4748], ["N", 0.8333, 0.5, 0.4748], ["N", 0.0, 0.8333, 0.4748], ["N", 1.0, 0.3333, 0.4748], ["Ga", 0.1667, 0.6667, 0.4329], ["Ga", 0.3333, 1.0, 0.4329], ["Ga", 0.1667, 0.1667, 0.4329], ["Ga", 0.3333, 0.5, 0.4329], ["Ga", 0.5, 0.8333, 0.4329], ["Ga", 0.5, 0.3333, 0.4329], ["Ga", 0.6667, 0.6667, 0.4329], ["Ga", 0.8333, 1.0, 0.4329], ["Ga", 0.6667, 0.1667, 0.4329], ["Ga", 0.8333, 0.5, 0.4329], ["Ga", 0.0, 0.8333, 0.4329], ["Ga", 1.0, 0.3333, 0.4329], ["N", 0.0, 0.5, 0.4193], ["N", 0.1667, 0.8333, 0.4193], ["N", 0.0, 0.0, 0.4193], ["N", 0.1667, 0.3333, 0.4193], ["N", 0.3333, 0.6667, 0.4193], ["N", 0.3333, 0.1667, 0.4193], ["N", 0.5, 0.5, 0.4193], ["N", 0.6667, 0.8333, 0.4193], ["N", 0.5, 0.0, 0.4193], ["N", 0.6667, 0.3333, 0.4193], ["N", 0.8333, 0.6667, 0.4193], ["N", 0.8333, 0.1667, 0.4193], ["Ga", 0.0, 0.5, 0.3775], ["Ga", 0.1667, 0.8333, 0.3775], ["Ga", 0.0, 0.0, 0.3775], ["Ga", 0.1667, 0.3333, 0.3775], ["Ga", 0.3333, 0.6667, 0.3775], ["Ga", 0.3333, 0.1667, 0.3775], ["Ga", 0.5, 0.5, 0.3775], ["Ga", 0.6667, 0.8333, 0.3775], ["Ga", 0.5, 0.0, 0.3775], ["Ga", 0.6667, 0.3333, 0.3775], ["Ga", 0.8333, 0.6667, 0.3775], ["Ga", 0.8333, 0.1667, 0.3775], ["N", 0.1667, 0.6667, 0.3638], ["N", 0.3333, 1.0, 0.3638], ["N", 0.1667, 0.1667, 0.3638], ["N", 0.3333, 0.5, 0.3638], ["N", 0.5, 0.8333, 0.3638], ["N", 0.5, 0.3333, 0.3638], ["N", 0.6667, 0.6667, 0.3638], ["N", 0.8333, 1.0, 0.3638], ["N", 0.6667, 0.1667, 0.3638], ["N", 0.8333, 0.5, 0.3638], ["N", 0.0, 0.8333, 0.3638], ["N", 1.0, 0.3333, 0.3638], ["H", 0.3333, 1.0, 0.342], ["H", 0.1667, 0.1667, 0.342], ["H", 0.3333, 0.5, 0.342], ["H", 0.5, 0.8333, 0.342], ["H", 0.6667, 0.6667, 0.342], ["H", 0.6667, 0.1667, 0.342], ["H", 0.8333, 0.5, 0.342], ["H", 0.0, 0.8333, 0.342], ["H", 1.0, 0.3333, 0.342], ["Ga", 0.9967, 0.4933, 0.9976], ["Ga", 0.1697, 0.8341, 0.0008], ["Ga", 0.0031, 0.0021, 0.0004], ["Ga", 0.1635, 0.3299, 0.0009], ["Ga", 0.3298, 0.6646, 0.0024], ["Ga", 0.33, 0.1661, 0.0018], ["Ga", 0.4918, 0.5012, 0.997], ["Ga", 0.6596, 0.8327, 0.9948], ["Ga", 0.4979, 0.999, 0.0011], ["Ga", 0.6668, 0.3366, 0.0065], ["Ga", 0.8355, 0.6772, 0.996], ["Ga", 0.8322, 0.1604, 0.9969], ["N", 0.1597, 0.6624, 0.0136], ["N", 0.3336, 0.0013, 0.0156], ["N", 0.1661, 0.1656, 0.0153], ["N", 0.3319, 0.499, 0.0154], ["N", 0.4976, 0.8336, 0.0139], ["N", 0.499, 0.3373, 0.013], ["N", 0.6649, 0.6665, 0.0102], ["N", 0.8306, 0.9961, 0.0123], ["N", 0.6692, 0.1686, 0.0127], ["N", 0.8329, 0.5079, 0.0119], ["N", 1.0, 0.8317, 0.013], ["N", 0.9923, 0.3272, 0.0134], ["Ga", 0.1655, 0.6658, 0.0552], ["Ga", 0.3332, 0.9997, 0.0562], ["Ga", 0.166, 0.1665, 0.056], ["Ga", 0.3332, 0.4995, 0.0559], ["Ga", 0.5005, 0.833, 0.0552], ["Ga", 0.498, 0.3346, 0.0557], ["Ga", 0.6666, 0.6671, 0.0534], ["Ga", 0.8325, 0.9991, 0.0542], ["Ga", 0.6679, 0.1651, 0.0556], ["Ga", 0.8361, 0.5043, 0.055], ["Ga", 0.9995, 0.8327, 0.055], ["Ga", 0.9987, 0.3321, 0.0547], ["N", 0.0, 0.5, 0.0692], ["N", 0.1667, 0.8333, 0.0692], ["N", 0.0, 0.0, 0.0692], ["N", 0.1667, 0.3333, 0.0692], ["N", 0.3333, 0.6667, 0.0692], ["N", 0.3333, 0.1667, 0.0692], ["N", 0.5, 0.5, 0.0692], ["N", 0.6667, 0.8333, 0.0692], ["N", 0.5, 0.0, 0.0692], ["N", 0.6667, 0.3333, 0.0692], ["N", 0.8333, 0.6667, 0.0692], ["N", 0.8333, 0.1667, 0.0692], ["Ga", 0.0, 0.5, 0.111], ["Ga", 0.1667, 0.8333, 0.111], ["Ga", 0.0, 0.0, 0.111], ["Ga", 0.1667, 0.3333, 0.111], ["Ga", 0.3333, 0.6667, 0.111], ["Ga", 0.3333, 0.1667, 0.111], ["Ga", 0.5, 0.5, 0.111], ["Ga", 0.6667, 0.8333, 0.111], ["Ga", 0.5, 0.0, 0.111], ["Ga", 0.6667, 0.3333, 0.111], ["Ga", 0.8333, 0.6667, 0.111], ["Ga", 0.8333, 0.1667, 0.111], ["N", 0.1667, 0.6667, 0.1246], ["N", 0.3333, 1.0, 0.1246], ["N", 0.1667, 0.1667, 0.1246], ["N", 0.3333, 0.5, 0.1246], ["N", 0.5, 0.8333, 0.1246], ["N", 0.5, 0.3333, 0.1246], ["N", 0.6667, 0.6667, 0.1246], ["N", 0.8333, 1.0, 0.1246], ["N", 0.6667, 0.1667, 0.1246], ["N", 0.8333, 0.5, 0.1246], ["N", 0.0, 0.8333, 0.1246], ["N", 1.0, 0.3333, 0.1246], ["Ga", 0.1667, 0.6667, 0.1665], ["Ga", 0.3333, 1.0, 0.1665], ["Ga", 0.1667, 0.1667, 0.1665], ["Ga", 0.3333, 0.5, 0.1665], ["Ga", 0.5, 0.8333, 0.1665], ["Ga", 0.5, 0.3333, 0.1665], ["Ga", 0.6667, 0.6667, 0.1665], ["Ga", 0.8333, 1.0, 0.1665], ["Ga", 0.6667, 0.1667, 0.1665], ["Ga", 0.8333, 0.5, 0.1665], ["Ga", 0.0, 0.8333, 0.1665], ["Ga", 1.0, 0.3333, 0.1665], ["N", 0.0, 0.5, 0.1801], ["N", 0.1667, 0.8333, 0.1801], ["N", 0.0, 0.0, 0.1801], ["N", 0.1667, 0.3333, 0.1801], ["N", 0.3333, 0.6667, 0.1801], ["N", 0.3333, 0.1667, 0.1801], ["N", 0.5, 0.5, 0.1801], ["N", 0.6667, 0.8333, 0.1801], ["N", 0.5, 0.0, 0.1801], ["N", 0.6667, 0.3333, 0.1801], ["N", 0.8333, 0.6667, 0.1801], ["N", 0.8333, 0.1667, 0.1801], ["Ga", 0.0, 0.5, 0.2219], ["Ga", 0.1667, 0.8333, 0.2219], ["Ga", 0.0, 0.0, 0.2219], ["Ga", 0.1667, 0.3333, 0.2219], ["Ga", 0.3333, 0.6667, 0.2219], ["Ga", 0.3333, 0.1667, 0.2219], ["Ga", 0.5, 0.5, 0.2219], ["Ga", 0.6667, 0.8333, 0.2219], ["Ga", 0.5, 0.0, 0.2219], ["Ga", 0.6667, 0.3333, 0.2219], ["Ga", 0.8333, 0.6667, 0.2219], ["Ga", 0.8333, 0.1667, 0.2219], ["N", 0.1667, 0.6667, 0.2356], ["N", 0.3333, 1.0, 0.2356], ["N", 0.1667, 0.1667, 0.2356], ["N", 0.3333, 0.5, 0.2356], ["N", 0.5, 0.8333, 0.2356], ["N", 0.5, 0.3333, 0.2356], ["N", 0.6667, 0.6667, 0.2356], ["N", 0.8333, 1.0, 0.2356], ["N", 0.6667, 0.1667, 0.2356], ["N", 0.8333, 0.5, 0.2356], ["N", 0.0, 0.8333, 0.2356], ["N", 1.0, 0.3333, 0.2356], ["H", 0.3333, 1.0, 0.2574], ["H", 0.1667, 0.1667, 0.2574], ["H", 0.3333, 0.5, 0.2574], ["H", 0.5, 0.8333, 0.2574], ["H", 0.6667, 0.6667, 0.2574], ["H", 0.6667, 0.1667, 0.2574], ["H", 0.8333, 0.5, 0.2574], ["H", 0.0, 0.8333, 0.2574], ["H", 1.0, 0.3333, 0.2574], ["N", 0.7713, 0.2842, 0.6866], ["O", 0.0651, 0.5782, 0.7091], ["O", 0.8933, 0.3657, 0.9036], ["O", 0.7517, 0.1248, 0.8125], ["O", 0.9595, 0.8426, 0.7562], ["O", 0.0016, 0.1665, 0.8194], ["O", 0.6221, 0.4828, 0.7784], ["O", 0.8095, 0.125, 0.9561], ["O", 0.8754, 0.7309, 0.9495], ["Si", 0.2275, 0.9128, 0.8962], ["La", 0.0132, 0.2629, 0.9253], ["O", 0.5328, 0.9106, 0.6806], ["Si", 0.6706, 0.6098, 0.8015], ["O", 0.2349, 0.9763, 0.8644], ["N", 0.0589, 0.1294, 0.7455], ["La", 0.9896, 0.6157, 0.9245], ["O", 0.5164, 0.4266, 0.6761], ["La", 0.4262, 0.7377, 0.8082], ["Si", 0.4088, 0.3845, 0.6486], ["O", 0.9753, 0.469, 0.643], ["N", 0.4257, 0.95, 0.6335], ["O", 0.5857, 0.2367, 0.7675], ["La", 0.342, 0.2829, 0.9145], ["Si", 0.9363, 0.01, 0.8819], ["La", 0.029, 0.7533, 0.8456], ["O", 0.4454, 0.4908, 0.9586], ["N", 0.3048, 0.8427, 0.7316], ["N", 0.9568, 0.5405, 0.7647], ["O", 0.9405, 0.8927, 0.8623], ["Si", 0.7378, 0.9706, 0.9358], ["O", 0.2553, 0.2917, 0.7048], ["La", 0.5645, 0.0182, 0.7505], ["N", 0.3901, 0.3295, 0.7535], ["Si", 0.9546, 0.1836, 0.7278], ["Si", 0.0346, 0.9683, 0.734], ["O", 0.6768, 0.2607, 0.869], ["O", 0.638, 0.7016, 0.6847], ["N", 0.6445, 0.9958, 0.9091], ["La", 0.2174, 0.1586, 0.836], ["N", 0.1679, 0.3331, 0.9619], ["O", 0.7909, 0.0616, 0.732], ["N", 0.2248, 0.6034, 0.7605], ["La", 0.7705, 0.9583, 0.6787], ["O", 0.3769, 0.2253, 0.6386], ["O", 0.035, 0.0049, 0.9624], ["Si", 0.3062, 0.9754, 0.7143], ["O", 0.2751, 0.4163, 0.8185], ["O", 0.4866, 0.0191, 0.9621], ["N", 0.8205, 0.0472, 0.864], ["La", 0.8942, 0.9274, 0.797], ["O", 0.2422, 0.3521, 0.6437], ["La", 0.5386, 0.1175, 0.8274], ["O", 0.6236, 0.7726, 0.8846], ["O", 0.9841, 0.1767, 0.6926], ["Si", 0.3382, 0.7082, 0.7349], ["O", 0.0751, 0.8866, 0.9138], ["Si", 0.2966, 0.4884, 0.95], ["Si", 0.4897, 0.3065, 0.7789], ["La", 0.5286, 0.5767, 0.7323], ["O", 0.6951, 0.3275, 0.6356], ["N", 0.9393, 0.3457, 0.8469], ["O", 0.4976, 0.7729, 0.748], ["O", 0.171, 0.6472, 0.822], ["Si", 0.2459, 0.2158, 0.7361], ["O", 0.5647, 0.5531, 0.829], ["La", 0.0666, 0.4164, 0.7983], ["O", 0.8284, 0.6863, 0.8132], ["O", 0.0957, 0.9322, 0.8086], ["N", 0.2682, 0.4952, 0.9147], ["N", 0.8777, 0.9642, 0.9179], ["La", 0.985, 0.7027, 0.6836], ["O", 0.9568, 0.4632, 0.9601], ["La", 0.1452, 0.7908, 0.7756], ["O", 0.3384, 0.6044, 0.7094], ["Si", 0.8418, 0.385, 0.8705], ["O", 0.3518, 0.6798, 0.6413], ["O", 0.423, 0.9269, 0.7926], ["O", 0.2099, 0.8597, 0.9621], ["Si", 0.4018, 0.4773, 0.842], ["O", 0.4681, 0.1059, 0.7147], ["La", 0.6366, 0.2076, 0.9194], ["O", 0.8327, 0.1877, 0.6386], ["La", 0.4305, 0.7749, 0.9218], ["O", 0.5815, 0.3848, 0.9159], ["La", 0.142, 0.4319, 0.6856], ["N", 0.6339, 0.8349, 0.9562], ["O", 0.9706, 0.9862, 0.6406], ["La", 0.6518, 0.5643, 0.8818], ["N", 0.3629, 0.0362, 0.9156], ["Si", 0.6767, 0.5849, 0.6743], ["O", 0.6267, 0.8617, 0.6356], ["O", 0.6469, 0.7302, 0.7868], ["La", 0.5271, 0.14, 0.6678], ["La", 0.1799, 0.541, 0.8702], ["O", 0.536, 0.9165, 0.8523], ["O", 0.7896, 0.6383, 0.6455], ["La", 0.7649, 0.3921, 0.7318], ["Si", 0.8726, 0.1707, 0.837], ["O", 0.3415, 0.1503, 0.9632], ["O", 0.5079, 0.5212, 0.6309], ["N", 0.0088, 0.3492, 0.7365], ["N", 0.2142, 0.0414, 0.7315], ["Si", 0.9642, 0.8939, 0.9368], ["N", 0.3984, 0.3752, 0.8685], ["O", 0.0891, 0.1547, 0.8862], ["N", 0.4231, 0.2352, 0.8106], ["O", 0.2415, 0.9456, 0.6817], ["N", 0.2018, 0.7465, 0.895], ["Si", 0.3397, 0.0104, 0.9511], ["Si", 0.6521, 0.9282, 0.8754], ["Si", 0.0648, 0.5204, 0.7427], ["O", 0.3949, 0.6165, 0.8522], ["O", 0.9657, 0.9126, 0.702], ["O", 0.3121, 0.6356, 0.9637], ["Si", 0.4751, 0.8415, 0.6492], ["La", 0.1469, 0.1002, 0.6724], ["N", 0.7673, 0.5698, 0.7021], ["Si", 0.8253, 0.3225, 0.6532], ["N", 0.869, 0.5512, 0.874]]}, "definitions": "The barrier for holes is the channel's valence edge less the insulator's, and that for electrons is the insulator's conduction edge less the channel's. By our own rule, the glass's valence edge passes over one filled level for every 20 anions, which in oxides usually puts it 0.2 to 0.7 eV under the highest, and with nitrogen can put it further. Its conduction edge passes over up to as many empty levels that are spread over fewer than ten atoms.", "run_times": ["r²SCAN and HSE06 on the channel's crystal (4 atoms): 11 s on 16 vCPUs (Intel Xeon).", "melt, quench and vibrations of the glass with PET-MAD, 6 runs (106 atoms): 1,313 to 2,566 s each on 4 vCPUs (AMD EPYC, Intel Xeon).", "r²SCAN relaxation of the glass in the DFT code, 6 runs (106 atoms): 269 to 445 s each on 16 vCPUs (AMD EPYC, Intel Xeon).", "levels of the glass in the DFT code, once with HSE06 and twice with dielectric-dependent PBE0, 6 runs (106 atoms): 243 to 500 s each on 16 vCPUs (AMD EPYC, Intel Xeon).", "melt and quench of the insulator on the channel with PET-MAD, 10 runs (287 atoms): 1,179 to 2,441 s each on 16 vCPUs (AMD EPYC).", "r²SCAN relaxation of the stack in the DFT code, 10 runs (377 atoms): 474 to 2,913 s each on 16 vCPUs (AMD EPYC, Intel Xeon)."]}